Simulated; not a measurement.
{"formula": "Y2Cu4AgGa3", "space_group": "P-4m2", "property": "Bader charges", "method": {"name": "r²SCAN, with Bader's analysis of the density", "program": "our DFT code", "known_error": "In our tests on over 100 crystals, our DFT code's and VASP's mean charges of an element differed by 0.01 e in the median, and by about 0.3 e at most, in perchlorates, where our DFT code's match a calculation with all the electrons."}, "notes": ["Sites are numbered by element in the order of the structure's list, and are given only where an element's atoms differ by 0.05 e or more.", "A Bader charge is not an oxidation state: in a salt it's usually smaller, and in an alloy it also counts how the atoms share the space.", "Our own script averages the atoms' charges, and gives any maximum of the density on a bond between two like atoms of a non-metal or metalloid to those atoms.", "Electrons between the atoms, as in an electride, count as an atom's unless the density has a maximum there."], "values": {"mean_charges_e": {"Y": 1.76, "Cu": -0.53, "Ag": -0.52, "Ga": -0.29}, "charges_of_unlike_sites_e": {"Cu1": -0.47, "Cu2": -0.47, "Cu3": -0.59, "Ga1": -0.1, "Ga2": -0.39}, "mean_basin_volumes_Å3": {"Y": 16.1, "Cu": 16.5, "Ag": 20.4, "Ga": 18.0}}, "structure": {"cell": {"a": 4.084, "c": 10.327}, "sites": [["Y", "2g", 0, 0.5, 0.2386], ["Cu", "1a", 0, 0, 0], ["Cu", "1b", 0.5, 0.5, 0], ["Cu", "2g", 0, 0.5, 0.6455], ["Ag", "1c", 0.5, 0.5, 0.5], ["Ga", "1d", 0, 0, 0.5], ["Ga", "2g", 0, 0.5, 0.8741]], "relaxed_in": "r²SCAN", "starting_structure": "a calculated one from the Alexandria database"}, "ground_state": {"method": "r²SCAN", "program": "our DFT code", "energy_above_hull_meV_per_atom": 56, "magnetic_order": "none"}, "run_times": {"this_property": ["Our DFT code, r²SCAN single point with Bader charges (10 atoms, 486 k-points): 58 s on 4 vCPUs (AMD EPYC)."]}}